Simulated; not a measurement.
{"formula": "NbPd9In2", "space_group": "P4/mmm", "property": "electric field gradients and quadrupole couplings", "method": {"name": "r²SCAN", "program": "our DFT code", "known_error": "In our tests on 74 crystals, 83 quadrupole couplings of various elements lay typically 10% from the measured ones, and within 25% four times in five, though small ones can be far off."}, "notes": ["The gradients are for atoms at rest. Vzz is the tensor's principal value of largest size. A coupling is the size of eQVzz/h, for the isotope's tabulated quadrupole moment Q (Stone, IAEA, INDC(NDS)-0833, 2021). A site's number counts its element's sites in the structure's order.", "Spin–orbit coupling is left out, which can move the gradients at and beside In. In our tests it moved some heavy elements' by next to nothing, and Bi's in Bi₂Se₃ by over half."], "caution": "Some of these results are doubtful; see the notes after them.", "values": {"sites": {"Nb": {"Vzz_1e21_V_per_m2": 0.29, "asymmetry": 0.0, "isotope": "93Nb", "quadrupole_coupling_size_MHz": 2.21, "highest_NQR_line_MHz": 0.368}, "Pd1": {"Vzz_1e21_V_per_m2": -10.0, "asymmetry": 0.0, "isotope": "105Pd", "quadrupole_coupling_size_MHz": 160, "highest_NQR_line_MHz": 48.1}, "Pd2": {"Vzz_1e21_V_per_m2": -5.86, "asymmetry": 0.2, "isotope": "105Pd", "quadrupole_coupling_size_MHz": 93.6, "highest_NQR_line_MHz": 27.9}, "Pd3": {"Vzz_1e21_V_per_m2": -6.42, "asymmetry": 0.0, "isotope": "105Pd", "quadrupole_coupling_size_MHz": 102, "highest_NQR_line_MHz": 30.7}, "Pd4": {"Vzz_1e21_V_per_m2": -8.27, "asymmetry": 0.26, "isotope": "105Pd", "quadrupole_coupling_size_MHz": 132, "highest_NQR_line_MHz": 39.1}, "In": {"Vzz_1e21_V_per_m2": 0.75, "asymmetry": 0.0, "Vzz_axis": "along c", "isotope": "115In", "quadrupole_coupling_size_MHz": 13.9, "highest_NQR_line_MHz": 2.32}}}, "structure": {"cell": {"a": 3.968, "c": 11.992}, "sites": [["Nb", "1a", 0, 0, 0], ["Pd", "1c", 0.5, 0.5, 0], ["Pd", "2e", 0, 0.5, 0.5], ["Pd", "2h", 0.5, 0.5, 0.3292], ["Pd", "4i", 0, 0.5, 0.1582], ["In", "2g", 0, 0, 0.335]], "relaxed_in": "r²SCAN", "starting_structure": "a calculated one from the Alexandria database"}, "ground_state": {"method": "r²SCAN", "program": "our DFT code", "energy_above_hull_meV_per_atom": 0, "magnetic_order": "none"}, "notes_on_the_results": {"notes": ["By Löwdin's projections, In's p orbital along the axis of Vzz holds 0.69 electrons, and the two across it 0.67 each on average. These counts move charge from anions to cations, so they compare only between sites with like neighbours, and to about 0.03 electron. In our tests an imbalance of under 0.2 electron followed the gradient poorly.", "The gradient at Pd1, Pd2, Pd3 and Pd4 is what is left of large parts that cancel. In our repeats of gradients over 0.3 × 10²¹ V/m² that passed our other checks, our DFT code's and VASP's sizes differed by over a quarter at 3 of 36 sites of Pd and 12 of 55 of Pt.", "At Nb, Pd1, Pd2, Pd3 and Pd4, a coarser mesh of k-points may change the gradient by up to a quarter, or by 0.04 × 10²¹ V/m² where it is small."]}, "run_times": {"this_property": ["Our DFT code, r²SCAN single point with electric field gradients (12 atoms, 972 k-points): 19 s on 16 vCPUs (AMD EPYC).", "Our DFT code, r²SCAN single point with electric field gradients (12 atoms, 486 k-points): 36 s on 4 vCPUs (AMD EPYC).", "Our DFT code, r²SCAN single point (12 atoms, 486 k-points): 34 s on 4 vCPUs (AMD EPYC).", "Together these used 9.7 vCPU-minutes."]}}